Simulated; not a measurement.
{"material": "amorphous SiO₂/largely crystalline HfO₂ with an oxide layer of 75% B and 25% Li", "family": "dipole layers between amorphous silica and largely crystalline hafnia", "design": {"dopant": "Li", "codopant": "B", "share": 75}, "added_cations_1e14_per_cm2": {"B": 5.44, "Li": 1.81}, "method": "Learned potentials made this structure. NEP89 quenched the two films, and PET-MAD relaxed them, and then, with every mass set to 25 u, melted the middle of the stack at 5000 K, held it at 3200 K for 4.5 ps, cooled it to 1400 K in 9 ps and then to 100 K, and relaxed it. r²SCAN at 500 eV (PAW, Γ point, dipole correction) then relaxed it for up to 12 steps, towards 0.12 eV/Å. Atoms tagged 0 stayed where the potentials put them, and those tagged 2 moved as one body. The undoped stacks' and crystalline oxides' values were calculated beforehand in the DFT code, with the same PAW files. A threshold shift is the vacuum step of a blank, which is the same stack with a layer of HfO₂, less this stack's.", "check_against_measurements": "This method missed its check: for six elements, differences between mean shifts were 0.32 V off, where 0.25 was allowed and predicting no change gives 0.44. That supports a large change's direction, and not its size. The other quantities are unchecked. No measured shift was compared for B. No measured shift was compared for Li.", "limits": "There is no silicon channel, gate metal or fixed charge, and the layer was put at the interface by hand. The potentials have no explicit long-range electrostatics. PET-MAD's energies favour large dipoles more than r²SCAN's do, so it probably exaggerates differences between layers. The slab's free faces can set its gap. The melt's height is fixed by an assumed volume for each oxide, which the added thickness mostly repeats.", "note": "This is one small glass. Its step scatters from glass to glass by 0.6 to 1.2 V, depending on the layer, so only the mean of many is a prediction. A state's shares are as the DFT code divides it among the atoms, and another division would give other shares.", "zero_of_the_shifts": "The blank only adds HfO₂ to HfO₂, which should shift nothing, yet its vacuum step lies 0.26 ± 0.05 V from that of the stack with no layer, for an unknown cause. So the zero of these shifts is unsure by about that much, and those from the blank were mostly more negative than the measured ones.", "threshold_shift_of_all_cells_V": {"mean": -0.619, "standard_error": 0.096, "cells": 128, "mean_from_the_stack_with_no_layer": -0.355}, "r2SCAN": {"vacuum_step_hafnia_less_silica_eV": -2.314, "slab_gap_eV": 3.781, "highest_filled_state_shares": {"O": 0.9, "Si": 0.0, "Hf": 0.01, "B": 0.05, "Li": 0.04}, "lowest_empty_state_shares": {"O": 0.41, "Si": 0.0, "Hf": 0.59, "B": 0.0, "Li": 0.0}, "threshold_shift_V": 1.224, "largest_force_left_eV_per_angstrom": 0.115, "dopants": {"B": {"effective_coordination_number": 2.91, "oxygen_bond_angstrom": 1.373, "share_of_its_oxygens_on_Si": 0.24, "share_of_its_oxygens_on_Hf": 0.65}, "Li": {"effective_coordination_number": 2.94, "oxygen_bond_angstrom": 2.028, "share_of_its_oxygens_on_Si": 0.17, "share_of_its_oxygens_on_Hf": 0.67}}, "Si_O_Si_bridges": 43, "oxygens_on_one_Si": 10, "O_O_bonds": 0}, "structure_from_the_learned_potentials": {"cell_angstrom": [10.5, 10.5, 29.0], "elements": "O O O Si O O Si Si O O O O O O Si O O Si Si O O O Si O O Si Si Si Si O O O Si Si O O O O O O O O O Si O Si O O O O O O Si Si Si O Si O Si O Si O O Si O Si Si O O O O O O O Hf Hf O O O Hf O O O Hf O Hf Hf O O O O Hf O Hf O O Hf O Hf O Hf O O Hf O Hf O O O O O O Hf O O O O Hf Hf Hf O O O O O Hf O Hf O O O Hf Hf Hf O O Hf O Hf O O O O O O B B B O O O O O B B O Li Li O O B O", "tags": "010101000100110001111001111100000010100001110011001100111000000011110011212111122111122221111111211112222122122221112211222111121211211221221121111111111111111111", "positions_angstrom": [[1.491, 1.993, 9.08], [3.528, 2.03, 10.685], [9.067, 2.102, 5.574], [2.89, 7.527, 12.16], [9.126, 8.83, 7.732], [1.7, 4.309, 14.544], [10.117, 4.784, 8.456], [3.852, 3.66, 6.743], [1.049, 8.034, 7.798], [5.604, 8.596, 9.853], [8.272, 7.332, 5.731], [5.706, 0.946, 8.301], [7.218, 2.135, 10.03], [0.205, 10.292, 8.833], [5.2, 6.271, 7.357], [8.322, 10.027, 5.536], [3.523, 3.583, 8.303], [0.479, 0.953, 9.897], [0.977, 3.144, 13.647], [2.341, 4.292, 10.43], [7.557, 7.803, 11.376], [2.605, 4.09, 5.83], [10.39, 8.672, 8.734], [1.525, 8.336, 12.574], [9.482, 6.221, 12.228], [8.329, 2.297, 11.205], [6.707, 9.099, 10.89], [9.725, 4.77, 11.577], [1.323, 4.971, 6.205], [8.034, 4.657, 5.928], [4.728, 7.453, 6.352], [4.507, 6.543, 8.805], [7.152, 0.854, 9.052], [3.943, 8.838, 6.647], [3.215, 8.048, 10.673], [4.949, 4.838, 6.653], [10.165, 4.909, 10.031], [9.481, 3.463, 7.752], [6.614, 1.457, 5.855], [8.233, 0.871, 7.833], [0.058, 4.29, 5.466], [7.599, 10.08, 9.945], [3.791, 4.029, 12.318], [4.198, 8.011, 9.416], [1.112, 4.947, 7.833], [1.286, 8.006, 6.186], [9.742, 1.811, 10.519], [2.143, 2.161, 13.05], [4.82, 10.1, 6.221], [6.773, 6.34, 7.618], [8.386, 3.879, 11.568], [10.496, 8.151, 10.26], [9.26, 3.594, 6.134], [5.319, 1.043, 6.71], [2.74, 2.954, 9.58], [3.988, 7.839, 13.286], [3.598, 2.395, 12.293], [9.29, 6.03, 7.816], [9.034, 8.709, 6.107], [0.013, 8.662, 5.458], [8.076, 6.075, 6.735], [2.578, 8.879, 5.797], [1.52, 6.485, 5.708], [8.101, 0.973, 6.21], [6.117, 9.904, 12.116], [0.416, 9.037, 11.593], [8.638, 7.558, 12.544], [9.62, 8.898, 12.571], [3.565, 8.89, 8.226], [4.25, 2.17, 6.314], [0.932, 0.022, 11.21], [7.9, 1.551, 12.559], [6.934, 5.32, 22.836], [2.726, 9.11, 18.009], [4.222, 5.557, 22.936], [3.175, 7.138, 18.076], [6.115, 9.372, 14.668], [0.541, 0.719, 16.75], [2.569, 9.476, 15.224], [4.339, 1.654, 22.975], [8.246, 0.205, 22.978], [6.819, 6.476, 18.598], [4.092, 6.864, 16.125], [7.365, 1.867, 18.65], [3.48, 5.2, 18.224], [7.004, 7.247, 22.15], [1.44, 3.513, 21.367], [5.301, 7.27, 23.369], [0.02, 3.437, 22.955], [8.584, 0.289, 17.873], [7.53, 3.789, 19.694], [1.192, 5.028, 18.518], [9.982, 8.19, 16.109], [9.394, 1.466, 16.012], [8.342, 1.194, 20.49], [1.953, 6.672, 19.703], [9.597, 9.027, 22.771], [2.109, 3.501, 19.458], [7.973, 8.758, 15.497], [8.153, 2.683, 16.996], [8.409, 5.523, 19.111], [8.063, 8.005, 23.542], [8.35, 6.13, 21.005], [9.213, 5.056, 22.53], [5.73, 1.903, 21.542], [3.628, 3.112, 17.956], [2.753, 2.063, 21.894], [4.933, 5.344, 21.121], [4.677, 10.324, 16.707], [2.368, 4.969, 22.373], [3.017, 10.446, 23.135], [8.522, 8.96, 21.061], [6.424, 3.825, 21.388], [3.717, 4.478, 15.786], [3.456, 9.628, 20.753], [3.239, 1.134, 18.646], [10.296, 6.716, 23.016], [4.212, 8.884, 22.605], [4.34, 8.586, 15.051], [4.397, 10.009, 19.005], [4.67, 3.604, 23.45], [5.53, 10.464, 23.096], [8.057, 3.244, 22.434], [5.919, 1.549, 15.492], [5.017, 8.004, 18.518], [9.439, 9.629, 19.253], [9.734, 7.726, 18.442], [9.424, 1.749, 22.312], [5.548, 2.732, 18.185], [0.245, 0.299, 22.923], [6.897, 8.262, 17.073], [6.447, 0.689, 13.584], [6.866, 0.064, 21.47], [2.383, 0.204, 16.822], [9.828, 4.845, 18.006], [2.916, 7.297, 22.831], [1.726, 0.167, 21.402], [8.05, 7.477, 14.033], [1.332, 6.774, 21.624], [5.837, 8.718, 21.202], [0.39, 1.837, 20.939], [0.114, 5.069, 20.771], [0.874, 8.743, 21.738], [6.205, 0.257, 19.399], [3.614, 1.829, 16.216], [10.469, 7.584, 17.233], [6.266, 7.565, 18.033], [4.832, 1.1, 16.12], [0.678, 10.18, 19.636], [2.523, 5.984, 12.044], [5.932, 5.244, 16.022], [1.77, 3.807, 16.88], [4.775, 1.621, 13.031], [4.675, 5.502, 15.949], [2.36, 4.236, 15.703], [8.38, 0.131, 14.943], [0.912, 8.582, 14.591], [6.477, 3.457, 16.215], [1.173, 6.837, 17.226], [10.368, 2.39, 14.537], [2.904, 4.766, 11.582], [0.34, 3.971, 12.416]]}, "structure_after_r2SCAN": {"cell_angstrom": [10.5, 10.5, 29.0], "elements": "O O O Si O O Si Si O O O O O O Si O O Si Si O O O Si O O Si Si Si Si O O O Si Si O O O O O O O O O Si O Si O O O O O O Si Si Si O Si O Si O Si O O Si O Si Si O O O O O O O Hf Hf O O O Hf O O O Hf O Hf Hf O O O O Hf O Hf O O Hf O Hf O Hf O O Hf O Hf O O O O O O Hf O O O O Hf Hf Hf O O O O O Hf O Hf O O O Hf Hf Hf O O Hf O Hf O O O O O O B B B O O O O O B B O Li Li O O B O", "tags": "010101000100110001111001111100000010100001110011001100111000000011110011212111122111122221111111211112222122122221112211222111121211211221221121111111111111111111", "positions_angstrom": [[1.491, 1.993, 9.08], [3.545, 1.983, 10.652], [9.067, 2.102, 5.574], [2.841, 7.496, 12.115], [9.126, 8.83, 7.732], [1.751, 4.274, 14.477], [10.117, 4.784, 8.456], [3.852, 3.66, 6.743], [1.049, 8.034, 7.798], [5.469, 8.585, 10.035], [8.272, 7.332, 5.731], [5.706, 0.946, 8.301], [7.214, 2.109, 10.059], [0.208, 10.291, 8.838], [5.2, 6.271, 7.357], [8.322, 10.027, 5.536], [3.523, 3.583, 8.303], [0.48, 0.952, 9.899], [1.01, 3.122, 13.594], [2.403, 4.278, 10.465], [7.586, 7.724, 11.308], [2.605, 4.09, 5.83], [10.39, 8.672, 8.734], [1.471, 8.276, 12.568], [9.524, 6.216, 12.251], [8.345, 2.325, 11.201], [6.73, 9.043, 10.888], [9.744, 4.776, 11.566], [1.323, 4.971, 6.205], [8.034, 4.657, 5.928], [4.728, 7.453, 6.352], [4.507, 6.543, 8.805], [7.152, 0.854, 9.052], [3.943, 8.838, 6.647], [3.034, 7.956, 10.589], [4.949, 4.838, 6.653], [10.192, 4.918, 10.028], [9.481, 3.463, 7.752], [6.614, 1.457, 5.855], [8.233, 0.871, 7.833], [0.058, 4.29, 5.466], [7.548, 10.022, 9.883], [3.881, 3.942, 12.32], [4.134, 7.988, 9.423], [1.112, 4.947, 7.833], [1.286, 8.006, 6.186], [9.746, 1.82, 10.512], [2.162, 2.122, 13.001], [4.82, 10.1, 6.221], [6.773, 6.34, 7.618], [8.388, 3.912, 11.534], [10.474, 8.142, 10.255], [9.26, 3.594, 6.134], [5.319, 1.043, 6.71], [2.752, 2.943, 9.578], [3.974, 7.952, 13.166], [3.631, 2.317, 12.263], [9.29, 6.03, 7.816], [9.034, 8.709, 6.107], [0.013, 8.662, 5.458], [8.076, 6.075, 6.735], [2.578, 8.879, 5.797], [1.52, 6.485, 5.708], [8.101, 0.973, 6.21], [6.333, 9.842, 12.194], [0.387, 9.024, 11.583], [8.634, 7.534, 12.519], [9.577, 8.904, 12.544], [3.565, 8.89, 8.226], [4.25, 2.17, 6.314], [0.914, 0.011, 11.221], [7.953, 1.621, 12.588], [7.105, 5.4, 22.769], [2.831, 9.242, 17.94], [4.393, 5.637, 22.869], [3.283, 7.278, 18.012], [6.146, 9.404, 14.722], [0.61, 0.821, 16.73], [2.611, 9.652, 15.169], [4.509, 1.734, 22.909], [8.417, 0.285, 22.911], [6.896, 6.581, 18.638], [4.126, 7.016, 16.027], [7.487, 2.0, 18.575], [3.604, 5.334, 18.11], [7.174, 7.327, 22.083], [1.61, 3.593, 21.3], [5.471, 7.35, 23.302], [0.19, 3.517, 22.888], [8.692, 0.429, 17.811], [7.69, 3.884, 19.628], [1.31, 5.146, 18.44], [10.055, 8.287, 16.074], [9.432, 1.5, 15.974], [8.525, 1.252, 20.418], [2.097, 6.779, 19.638], [9.767, 9.107, 22.704], [2.263, 3.646, 19.404], [8.01, 8.773, 15.461], [8.22, 2.795, 16.901], [8.541, 5.659, 19.039], [8.233, 8.085, 23.476], [8.52, 6.21, 20.938], [9.383, 5.136, 22.463], [5.9, 1.983, 21.476], [3.738, 3.241, 17.922], [2.923, 2.143, 21.827], [5.103, 5.424, 21.054], [4.764, 10.494, 16.7], [2.538, 5.049, 22.306], [3.187, 10.526, 23.068], [8.692, 9.04, 20.994], [6.595, 3.905, 21.321], [3.787, 4.652, 15.614], [3.627, 9.729, 20.679], [3.323, 1.266, 18.631], [10.466, 6.796, 22.949], [4.382, 8.964, 22.538], [4.324, 8.692, 14.916], [4.536, 10.165, 18.905], [4.84, 3.684, 23.383], [5.701, 10.544, 23.029], [8.228, 3.324, 22.367], [5.996, 1.678, 15.429], [5.122, 8.132, 18.455], [9.537, 9.739, 19.183], [9.823, 7.774, 18.406], [9.594, 1.829, 22.246], [5.653, 2.83, 18.158], [0.415, 0.379, 22.856], [7.119, 8.407, 17.18], [6.53, 0.707, 13.58], [7.037, 0.144, 21.403], [2.453, 0.348, 16.795], [9.946, 4.954, 17.936], [3.086, 7.377, 22.764], [1.896, 0.247, 21.335], [8.034, 7.472, 14.008], [1.502, 6.854, 21.557], [6.007, 8.798, 21.136], [0.561, 1.919, 20.874], [0.278, 5.155, 20.724], [1.044, 8.823, 21.672], [6.352, 0.358, 19.347], [3.704, 1.986, 16.181], [10.551, 7.664, 17.187], [6.392, 7.688, 18.056], [4.918, 1.252, 16.088], [0.772, 10.25, 19.58], [2.636, 5.922, 12.143], [5.992, 5.437, 16.001], [1.905, 3.92, 16.827], [4.776, 1.48, 12.99], [4.727, 5.657, 15.874], [2.457, 4.311, 15.611], [8.431, 0.137, 14.918], [0.961, 8.735, 14.577], [6.61, 3.646, 16.068], [1.268, 6.946, 17.167], [10.403, 2.377, 14.483], [2.993, 4.714, 11.619], [0.353, 3.949, 12.379]]}, "run_times": ["melt and quench of 2 cells with the learned potential PET-MAD, 64 runs (162 atoms): 2,270 to 5,914 s each on 4 vCPUs (AMD EPYC, Intel Xeon).", "r²SCAN relaxation, 128 runs (162 atoms): 100 to 643 s each on 16 vCPUs (AMD EPYC, Intel Xeon).", "HSE06 single point, 4 runs (162 atoms): 391 to 588 s each on 16 vCPUs (AMD EPYC)."]}